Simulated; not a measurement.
{"formula": "HoRuGe", "space_group": "Pnma", "property": "plasma frequency and Fermi velocity", "method": {"name": "r²SCAN", "program": "Our DFT code and BoltzTraP2 26.3.1", "known_error": "In our tests on 28 metals, its plasma frequencies missed the measured ones by 13% in the median and were mostly too high, most of all in the magnets Fe and FeSn, at 1.7 and 2.6 times the measured."}, "notes": ["BoltzTraP2 interpolated the bands from 400 irreducible k-points. The sums over the Fermi surface are at 300 K, without spin–orbit coupling. The plasma frequency is Drude's, unscreened. All electrons are taken to have one mean free path λ, which isn't calculated. Correlations that make electrons heavier are left out.", "The remaining notes are on the crystal's structure and ground state.", "A real form can lie above another if it is made at high pressure or temperature. DFT can also misrank two forms, as r²SCAN puts rutile above anatase, and hcp Co above bcc.", "Ho is calculated as trivalent, with its 4f electrons held in the core, so their moment and levels are left out. Its PAW file is pslibrary's, regenerated with an added f projector that was set by agreement with VASP."], "caution": "The crystal's structure or ground state is in some doubt; see the notes after the results.", "values": {"plasma_frequency_eV": 3.0, "rms_fermi_velocity_1e5_m_per_s": 2.85, "resistivity_times_mean_free_path_1e-16_ohm_m2": 16.9, "lowest_plasma_frequency_eV": 2.19, "highest_plasma_frequency_eV": 3.75, "resistivity_times_mean_free_path_along_best_axis_1e-16_ohm_m2": 11.8, "resistivity_times_mean_free_path_along_worst_axis_1e-16_ohm_m2": 28.4}, "structure": {"cell": {"a": 6.987, "b": 4.396, "c": 7.16}, "sites": [["Ho", "4c", 0.0151, 0.25, 0.1923], ["Ru", "4c", 0.3459, 0.25, 0.9363], ["Ge", "4c", 0.2026, 0.25, 0.6062]], "relaxed_in": "r²SCAN", "starting_structure": "a calculated one from the Materials Project"}, "ground_state": {"method": "r²SCAN", "program": "our DFT code", "energy_above_hull_meV_per_atom": 49, "magnetic_order_without_4f_moments": "none"}, "notes_on_the_results": {"notes": ["The plasma frequency is 3.75 eV along b, 2.86 along c and 2.19 along a, with a root mean square of 3.00. On their own k-mesh, these sums have 0.78 states per eV and atom at the Fermi level.", "The resistivity times λ is 11.8 × 10⁻¹⁶ Ω m² along b, 17.4 along c and 28.4 along a, with a harmonic mean of 16.9.", "The remaining notes are on the crystal's structure and ground state.", "The crystal lies 49 meV per atom above another structure of this formula, one from Alexandria in space group I4/mmm."]}, "run_times": {"this_property": ["Our DFT code, r²SCAN single point with band energies, 5 runs (12 atoms, 192 k-points): from 11 s (bands at 168 k-points) to 26 s (bands at 400 k-points) on 16 vCPUs (AMD EPYC), summing to 87 s.", "BoltzTraP2, band interpolation and Boltzmann transport, 3 runs (12 atoms, 7 bands): from 5 s (69 irreducible k-points) to 6 s (400 irreducible k-points) on 4 vCPUs (Intel Xeon), summing to 16 s.", "Together these used 24 vCPU-minutes."]}}